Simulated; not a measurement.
{"material": "amorphous Zn₆₂Ga₃₈ oxide", "family": "amorphous oxide semiconductors", "design": {"base": "Zn", "second": "Ga", "second_percent": 38, "third": null, "third_percent": 0, "fourth": null, "fourth_percent": 0}, "nominal_atomic_percent": {"Ga": 17.35, "O": 54.34, "Zn": 28.31}, "method": "One cell of this glass, which learned potentials quenched from the melt and DFT then relaxed. One cell's values scatter about the glass's. Springs kept the hot anions from pairing. So fast a quench leaves more disorder than a real glass has, and the composition may really crystallise or unmix. VASP then calculated the cells in r²SCAN+rVV10 at one k-point, without spin. A cell counts as relaxed if no force is over 0.15 eV/Å. A learned potential proposes how the ions follow a strain or a field, and directions in which it slides are pinned. That can leave one cell's modulus a fifth too high. The moduli are Voigt's averages, an upper bound. Neighbours are counted within 1.32 times the cation's usual distance to its three nearest anions, and their means are over the cations. The mean bond length averages each kind of bond's median. The formation energy is from the elements' crystals and molecules, whose runs had their own cutoff and k-meshes, with no correction. The electrons' responses are plain r²SCAN's. The spectrum is of independent electrons on a finer mesh, with the empty bands raised by HSE06's shift. Tauc's line is fitted where α is 30,000 to 200,000 per cm, and no gap is given where it ends well below the cells' lowest transitions. The index is at 633 nm, from ε∞ in a finite field, with that spectrum's dispersion.", "check_against_measurements": {"summary": "Against measurements on dense films and bulk glasses of oxides and oxynitrides, this method's mean error, and its root-mean-square error in a change, were: density 1% low and 5% (45 cases); Young's modulus 18% low and 21% (29 cases); index 1% high and 3% (34 cases); dielectric constant κ 3% low and 37% (76 cases); Tauc gap 13% low and 23% (31 cases, and 1 with no value). Over amorphous materials of all sorts, they were 1% high and 2% for 50 bond lengths, and 1% high and 13% for 53 coordination numbers. No formation energy or thermal conductivity was compared.", "properties": {"density": {"bar": "met", "least_change_taken_as_resolved": "12%"}, "Young's modulus": {"bar": "missed, with an error in a change of 21% (23% among films), against a bar of 11% and 64% for predicting no change", "least_change_taken_as_resolved": "26%"}, "refractive index": {"bar": "missed, with an error in a change of 4.1% among films, against a bar of 3.5% and 19% for predicting no change", "least_change_taken_as_resolved": "7%"}, "dielectric constant κ": {"bar": "missed, with an error in a change of 37% (45% among films), against a bar of 15% and 90% for predicting no change", "least_change_taken_as_resolved": "57%"}, "mean bond length": {"bar": "missed, with an error in a change of 2.7% among films, against a bar of 2% and 22% for predicting no change", "least_change_taken_as_resolved": "4%"}, "mean coordination number": {"bar": "missed, with an error in a change of 13% (15% among films), against a bar of 10% and 69% for predicting no change", "least_change_taken_as_resolved": "17%"}}}, "atoms_in_the_cell": {"Ga": 18, "O": 56, "Zn": 29}, "density_g_per_cm3": 5.385, "youngs_modulus_gpa": 97.189, "mean_coordination": 4.277, "mean_bond_length_angstrom": 1.944, "formation_energy_ev_per_atom": -1.727, "bulk_modulus_gpa": 101.104, "shear_modulus_gpa": 36.27, "failures": [], "structure_from_the_learned_potential": {"cubic_cell_side_angstrom": 10.808, "positions_angstrom": {"Ga": [[0.621, 1.287, 8.398], [2.123, 10.672, 5.651], [8.558, 3.792, 5.555], [3.492, 0.912, 0.641], [4.698, 10.203, 3.425], [5.305, 7.179, 5.713], [7.941, 9.064, 7.175], [3.552, 5.791, 7.978], [1.189, 7.028, 9.338], [2.318, 7.816, 6.473], [9.493, 5.885, 3.632], [3.451, 1.005, 8.341], [10.01, 0.85, 5.91], [3.401, 8.85, 9.727], [9.228, 0.412, 2.796], [9.053, 3.253, 8.439], [10.291, 8.962, 4.528], [7.187, 8.302, 3.792]], "O": [[1.236, 9.041, 5.548], [0.349, 8.647, 2.761], [3.069, 7.742, 8.246], [6.869, 3.074, 1.142], [3.343, 10.601, 6.982], [4.771, 0.302, 1.818], [4.515, 4.55, 9.029], [5.392, 6.168, 4.216], [1.904, 3.414, 3.914], [5.501, 8.591, 2.967], [2.665, 6.354, 2.354], [3.875, 2.678, 0.484], [10.443, 4.575, 4.975], [10.487, 6.842, 10.413], [9.44, 3.87, 10.099], [1.302, 3.849, 0.655], [7.129, 5.776, 9.933], [5.395, 5.638, 1.338], [6.678, 3.295, 5.84], [5.033, 2.962, 3.488], [1.757, 0.543, 1.162], [7.282, 2.803, 8.767], [10.681, 5.627, 2.238], [5.578, 0.11, 4.83], [8.098, 4.519, 3.851], [2.641, 5.928, 6.279], [1.167, 10.316, 8.678], [7.545, 1.209, 2.94], [9.06, 9.498, 8.856], [6.479, 9.975, 7.792], [3.765, 10.693, 9.871], [9.99, 2.226, 2.307], [6.882, 8.237, 5.616], [10.513, 1.203, 10.067], [3.96, 8.405, 5.662], [8.133, 6.991, 2.766], [2.109, 5.456, 9.185], [7.832, 8.178, 0.402], [1.002, 1.155, 6.296], [10.658, 0.138, 4.054], [9.844, 7.183, 4.943], [6.976, 0.214, 10.48], [9.741, 10.363, 1.166], [8.372, 7.318, 7.731], [9.449, 9.856, 6.211], [2.9, 0.184, 3.925], [2.167, 2.236, 8.778], [5.37, 6.063, 7.169], [4.912, 8.004, 10.329], [0.537, 7.403, 7.596], [8.784, 4.692, 7.194], [1.812, 8.391, 10.64], [9.802, 1.823, 7.606], [5.012, 1.737, 7.846], [8.605, 9.472, 3.539], [9.135, 2.14, 4.969]], "Zn": [[5.953, 4.439, 4.415], [6.483, 1.737, 4.562], [7.476, 3.944, 10.416], [0.744, 10.235, 10.632], [5.147, 6.03, 10.223], [8.234, 3.094, 2.505], [8.926, 0.065, 10.231], [9.252, 8.548, 1.755], [4.463, 6.835, 2.64], [6.534, 0.927, 8.697], [1.205, 7.336, 1.664], [7.129, 5.886, 7.98], [7.121, 6.522, 1.145], [1.512, 4.816, 5.313], [1.278, 10.373, 2.748], [10.546, 5.033, 0.311], [6.482, 1.127, 1.302], [0.01, 2.836, 3.945], [5.059, 3.715, 1.606], [3.357, 2.152, 3.787], [1.782, 4.672, 2.334], [8.875, 7.636, 9.649], [10.692, 9.262, 7.763], [0.321, 2.209, 0.727], [5.709, 3.499, 7.722], [5.098, 9.992, 6.453], [6.359, 9.206, 10.468], [2.721, 3.733, 10.022], [9.851, 6.423, 6.728]]}}, "structure_relaxed_by_dft": {"cubic_cell_side_angstrom": 10.766, "positions_angstrom": {"Ga": [[0.604, 1.272, 8.361], [2.117, 10.626, 5.632], [8.552, 3.771, 5.552], [3.471, 0.925, 0.639], [4.695, 10.16, 3.437], [5.3, 7.163, 5.689], [7.902, 9.035, 7.171], [3.524, 5.765, 7.935], [1.15, 6.995, 9.335], [2.312, 7.785, 6.434], [9.484, 5.841, 3.625], [3.429, 1.001, 8.306], [9.958, 0.833, 5.876], [3.378, 8.825, 9.673], [9.189, 0.388, 2.759], [9.021, 3.225, 8.445], [10.251, 8.912, 4.503], [7.168, 8.22, 3.769]], "O": [[1.21, 9.0, 5.527], [0.364, 8.613, 2.748], [3.107, 7.705, 8.183], [6.834, 3.088, 1.157], [3.306, 10.497, 6.994], [4.725, 0.349, 1.856], [4.489, 4.538, 9.002], [5.537, 6.222, 4.153], [1.918, 3.351, 3.894], [5.502, 8.579, 2.918], [2.674, 6.32, 2.422], [3.885, 2.685, 0.461], [10.427, 4.518, 4.955], [10.406, 6.828, 10.412], [9.371, 3.87, 10.104], [1.315, 3.838, 0.648], [7.096, 5.787, 9.874], [5.355, 5.627, 1.324], [6.663, 3.31, 5.835], [5.034, 2.98, 3.497], [1.732, 0.556, 1.149], [7.225, 2.819, 8.731], [10.694, 5.602, 2.246], [5.536, 0.15, 4.852], [8.08, 4.5, 3.843], [2.644, 5.892, 6.225], [1.156, 10.255, 8.692], [7.508, 1.185, 2.926], [9.022, 9.461, 8.828], [6.419, 9.905, 7.849], [3.773, 10.663, 9.837], [9.95, 2.204, 2.281], [6.855, 8.259, 5.613], [10.427, 1.247, 10.007], [3.938, 8.374, 5.575], [8.146, 6.943, 2.723], [2.057, 5.421, 9.124], [7.763, 8.173, 0.398], [0.995, 1.146, 6.298], [10.624, 0.15, 4.037], [9.801, 7.137, 4.941], [6.932, 0.261, 10.438], [9.73, 10.298, 1.124], [8.34, 7.281, 7.698], [9.4, 9.805, 6.18], [2.892, 0.161, 3.916], [2.146, 2.239, 8.741], [5.358, 5.988, 7.101], [4.883, 7.982, 10.299], [0.547, 7.377, 7.581], [8.786, 4.673, 7.19], [1.812, 8.33, 10.622], [9.715, 1.789, 7.564], [4.969, 1.747, 7.754], [8.583, 9.415, 3.505], [9.066, 2.111, 4.936]], "Zn": [[5.979, 4.454, 4.383], [6.502, 1.741, 4.57], [7.389, 3.952, 10.377], [0.679, 10.172, 10.624], [5.115, 6.03, 10.174], [8.209, 3.078, 2.491], [8.861, 0.097, 10.172], [9.228, 8.479, 1.714], [4.46, 6.849, 2.634], [6.475, 0.96, 8.661], [1.222, 7.289, 1.676], [7.114, 5.836, 7.919], [7.075, 6.509, 1.138], [1.535, 4.77, 5.258], [1.29, 10.342, 2.74], [10.493, 5.007, 0.343], [6.429, 1.148, 1.301], [0.02, 2.782, 3.919], [5.027, 3.723, 1.624], [3.386, 2.107, 3.751], [1.815, 4.626, 2.325], [8.79, 7.577, 9.619], [10.649, 9.226, 7.726], [0.332, 2.205, 0.714], [5.666, 3.515, 7.654], [5.082, 9.95, 6.454], [6.332, 9.202, 10.347], [2.715, 3.731, 9.976], [9.833, 6.384, 6.728]]}}, "run_times": ["melt and quench on the learned potential PET-MAD-S 1.6 (with VASP's single points, to correct its pressure), 6 runs (96 to 103 atoms): 2,416 to 5,673 s each on 16 vCPUs (AMD EPYC).", "r²SCAN+rVV10 relaxation in VASP, 6 runs (96 to 103 atoms): 775 to 4,040 s each on 16 vCPUs (AMD EPYC, Intel Xeon).", "r²SCAN response to a field in VASP, 4 runs (103 atoms): 1,488 to 3,307 s each on 16 vCPUs (AMD EPYC, Intel Xeon).", "r²SCAN+rVV10 force constants in VASP, 4 runs (103 atoms): 1,251 to 1,874 s each on 16 vCPUs (AMD EPYC, Intel Xeon).", "r²SCAN+rVV10 elastic constants in VASP, 6 runs (96 to 103 atoms): 2,031 to 2,901 s each on 16 vCPUs (AMD EPYC, Intel Xeon).", "HSE06 levels in VASP, 4 runs (103 atoms): 417 to 530 s each on 16 vCPUs (AMD EPYC).", "r²SCAN optical spectrum in VASP, 4 runs (103 atoms): 1,521 to 3,014 s each on 16 vCPUs (AMD EPYC, Intel Xeon)."]}